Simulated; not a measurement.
{"property": "segregation of a dopant, solute or vacancy to a planar fault", "host": "Ru", "host_structure": "fcc", "fault": "intrinsic stacking fault on (1 1 1)", "guest": "Se on a site of Ru", "series": ["Guests on sites of Ru at the intrinsic stacking fault on (1 1 1) in fcc Ru"], "definition": "A segregation energy is that of the cell with the guest at a site, less that with it at the reference, 12.0 Å from the fault's middle. A negative one means that the fault binds the guest.", "method": "r²SCAN in VASP 6.6.1, with plane waves and PAW, in a fixed periodic cell of 132 sites, in which the faults lie 24 Å apart and the guest 9.3 Å from its images. The learned potential PET-MAD, which knows no charge, relaxed 15 starts, with the guest or its neighbours pushed off each site. r²SCAN relaxed every atom, from each ideal site, with no shake to break a start's symmetry. It took the PAW files Ru and Se, and our own optimiser moved the atoms. Any Bader charges are critic2's, on VASP's grid, and any moments are within the PAW spheres. The plane waves had a cutoff of 350 eV, with Gaussian smearing of 0.2 eV, and energies are taken to zero width. It was relaxed on 4×4×1 k-points, and its energy is on 7×7×2. Each final structure was run with and without spin, on the coarser mesh, and the lower state kept. PBEsol and RPBE repeated the main sites as single points on r²SCAN's structures, at 350 and 350 eV. The structures were scaled by 0.993 for PBEsol and 1.009 for RPBE, which brings the pure host to that functional's own volume. There is no spin–orbit coupling, and no vibration or temperature. Neighbours are listed out to 3.27 Å, or to 1.22 times the nearest one's distance if that is more. The clean fault's and the perfect crystal's values are from smaller cells, with their own meshes and cutoffs.", "known_errors": "No segregation energy has been checked directly. The changes that they imply in an intrinsic fault's energy missed their check against four measured alloys of Cu and Ag, with 5 to 10% of solute: all fell, as measured, but the median error was 75% (8 mJ/m²), and the three of Cu fell too far. Wider or longer cells, or denser k-meshes, moved the energies of ten substitutional solutes in nonmagnetic elemental metals by 0.005 eV (5%) on average, and at most by 0.02. Larger cells weren't tried in compounds. A search with three times the starts and no symmetry changed one of 13 cases drawn at random, none of them an interstitial, by over 0.01 eV. That was Ni in TiN, by 0.06, which can leave its site in several directions. A metal's expansion is an estimate, corrected by the finer mesh's stress and a guessed stiffness, and can differ by 0.05 Å from its relaxed structure's. Any checks and tests that are quoted were made in another program, our DFT code, on like cells. On six nonmagnetic solutes in metals, the two programs' segregation energies differed on average by 0.005 eV (6%) in r²SCAN, and 0.006 (9%) in PBEsol and RPBE.", "doubts": ["Some of these results are doubtful; see the notes after them."], "segregation_energy_on_the_site_nearest_the_fault's_middle_eV": {"r2SCAN": 0.675, "PBEsol": 0.605, "RPBE": 0.615}, "agreement": "The methods agree on the sign. They span 0.07, or 11% of their mean size.", "lowest_site_near_the_fault": {"height_ang": -5.43, "segregation_energy_eV": {"r2SCAN": -0.014, "PBEsol": -0.017, "RPBE": -0.016}}, "sites": [{"height_ang": -1.05, "segregation_energy_eV": {"r2SCAN": 0.675, "PBEsol": 0.605, "RPBE": 0.615}, "r2SCAN": {"without_the_guest": {"stacking": "hexagonal", "neighbours_ang": "3 Ru at 2.614, 3 Ru at 2.658, 6 Ru at 2.677"}, "neighbours_ang": "3 Ru at 2.697, 9 Ru at 2.710", "move_off_the_site_ang": 0.05, "bader_charge_e": -0.3, "segregation_on_the_coarser_mesh_eV": 0.705}}, {"height_ang": -3.22, "segregation_energy_eV": {"r2SCAN": 0.236, "PBEsol": 0.216, "RPBE": 0.214}, "r2SCAN": {"without_the_guest": {"stacking": "cubic", "neighbours_ang": "3 Ru at 2.658, 6 Ru at 2.677, 3 Ru at 2.696"}, "neighbours_ang": "3 Ru at 2.682, 6 Ru at 2.753, 3 Ru at 2.778", "move_off_the_site_ang": 0.11, "bader_charge_e": -0.4, "segregation_on_the_coarser_mesh_eV": 0.318}}, {"height_ang": -5.43, "segregation_energy_eV": {"r2SCAN": -0.014, "PBEsol": -0.017, "RPBE": -0.016}, "r2SCAN": {"without_the_guest": {"stacking": "cubic", "neighbours_ang": "3 Ru at 2.666, 6 Ru at 2.677, 3 Ru at 2.696"}, "neighbours_ang": "3 Ru at 2.716, 6 Ru at 2.747, 3 Ru at 2.802", "move_off_the_site_ang": 0.04, "bader_charge_e": -0.4, "segregation_on_the_coarser_mesh_eV": -0.032}}, {"height_ang": -9.79, "segregation_energy_eV": {"r2SCAN": -0.043}, "r2SCAN": {"without_the_guest": {"stacking": "cubic", "neighbours_ang": "9 Ru at 2.676, 3 Ru at 2.682"}, "neighbours_ang": "9 Ru at 2.750, 3 Ru at 2.757", "move_off_the_site_ang": 0.0, "bader_charge_e": -0.4, "segregation_on_the_coarser_mesh_eV": -0.066}}, {"height_ang": -11.97, "role": "the reference", "stands_at_eV": 0.0, "r2SCAN": {"without_the_guest": {"stacking": "cubic", "neighbours_ang": "12 Ru at 2.676"}, "neighbours_ang": "6 Ru at 2.747, 6 Ru at 2.755", "move_off_the_site_ang": 0.0, "bader_charge_e": -0.4}}], "change_in_the_fault's_energy_for_each_percent_of_those_sites_mJ_per_m2": {"about": "It's an estimate for dilute guests spread at random, with no segregation. One part sums the energies on the 6 atomic planes of Ru nearest the fault, and is uncertain by about 6.7, from the reference alone. The other is from the fault's own stress, as each per cent changes the lattice by +0.086%, taken as alike along all axes.", "r2SCAN": 40.2, "its_parts": {"from_the_sites": 46.3, "from_the_lattice": -6.1}}, "relaxation_volume_at_the_reference_from_the_cell's_pressure_r2SCAN_ang3": 3.5, "clean_fault_r2SCAN": {"energy_mJ_per_m2": -605, "expansion_along_the_normal_ang": -0.1, "volume_for_each_site_ang3": 13.51}, "perfect_crystal_r2SCAN": {"space_group": "Fm-3m (225)", "unstrained_cell_to_which_the_indices_refer": {"a_ang": 3.786, "b_ang": 3.786, "c_ang": 3.786, "alpha": 90.0, "beta": 90.0, "gamma": 90.0}, "bulk_modulus_at_fixed_shape_and_sites_GPa": 333}, "structures_r2SCAN": {"about": "The atoms are those nearest the guest, in Å from it, with z along the fault's normal.", "cell_ang": [[8.031, -4.637, 0.0], [0.0, 9.273, 0.0], [0.0, 0.0, 23.945]], "at_a_height_of_-1.05_ang": ["Se 0.000 0.000 0.000", "Ru 1.347 0.778 2.203", "Ru 0.000 -1.556 2.203", "Ru -1.347 0.778 2.203", "Ru 1.391 0.803 -2.179", "Ru 0.000 -1.607 -2.179", "Ru -1.391 0.803 -2.179", "Ru 1.345 2.353 0.049", "Ru 2.710 -0.012 0.049", "Ru -1.366 -2.341 0.049", "Ru 1.366 -2.341 0.049", "Ru -2.710 -0.012 0.049", "Ru -1.345 2.353 0.049", "Ru 2.671 -1.542 -2.108", "Ru 0.000 3.085 -2.108", "Ru -2.671 -1.542 -2.108", "Ru -2.675 -1.545 2.171", "Ru 2.675 -1.545 2.171", "Ru 0.000 3.089 2.171", "Ru 0.000 0.000 4.297", "Ru -1.330 -0.768 -4.326", "Ru 0.000 1.536 -4.326", "Ru 1.330 -0.768 -4.326", "Ru 2.687 3.082 -2.116", "Ru 4.013 0.786 -2.116", "Ru -1.326 -3.868 -2.116", "Ru 1.326 -3.868 -2.116", "Ru -4.013 0.786 -2.116", "Ru -2.687 3.082 -2.116", "Ru 4.010 2.315 0.062"], "at_the_reference": ["Se 0.000 0.000 0.000", "Ru 1.373 2.379 0.000", "Ru 2.747 0.000 0.000", "Ru -1.373 -2.379 0.000", "Ru 1.373 -2.379 0.000", "Ru -2.747 0.000 0.000", "Ru -1.373 2.379 0.000", "Ru 1.381 0.798 -2.246", "Ru -1.381 -0.798 2.246", "Ru 1.381 -0.798 2.246", "Ru 0.000 -1.595 -2.246", "Ru 0.000 1.595 2.246", "Ru -1.381 0.798 -2.246", "Ru 2.661 1.536 2.173", "Ru -2.661 -1.536 -2.173", "Ru 0.000 -3.073 2.173", "Ru 2.661 -1.536 -2.173", "Ru -2.661 1.536 2.173", "Ru 0.000 3.073 -2.173", "Ru -4.009 -0.782 2.193", "Ru 2.682 3.081 -2.193", "Ru -2.682 -3.081 2.193", "Ru 4.009 0.782 -2.193", "Ru -1.327 -3.863 -2.193", "Ru 2.682 -3.081 2.193", "Ru 1.327 -3.863 -2.193", "Ru 4.009 -0.782 2.193", "Ru -4.009 0.782 -2.193", "Ru -1.327 3.863 2.193", "Ru -2.682 3.081 -2.193"]}, "notes_on_the_results": {"doubts": ["The two farthest sites differ by 0.043 eV, or 6% of the largest energy near the fault, so the reference is that uncertain."]}, "run_times": ["r²SCAN relaxation of the perfect crystal, in VASP (1 atoms): 294 s on 16 vCPUs (AMD EPYC).", "r²SCAN relaxation of a fault, with single points of it and of the perfect crystal, in VASP (11 atoms): 1,839 s on 32 vCPUs (AMD EPYC).", "a search of a guest's sites and forms on the learned potential PET-MAD (132 atoms): 86 s on 16 vCPUs (AMD EPYC).", "r²SCAN runs of the wide cell without a guest, in VASP, 2 runs (132 atoms): 3,153 to 8,462 s each on 32 vCPUs (AMD EPYC).", "r²SCAN relaxation and single point of a guest at one site, in VASP, 5 runs (132 atoms): 3,606 to 7,216 s each on 32 vCPUs (AMD EPYC, Intel Xeon).", "PBEsol search for the perfect crystal's volume, in VASP (1 atoms): 49 s on 16 vCPUs (AMD EPYC).", "PBEsol single points on r²SCAN's structures, in VASP, 4 runs (132 atoms): 2,631 to 3,588 s each on 32 vCPUs (AMD EPYC, Intel Xeon).", "RPBE search for the perfect crystal's volume, in VASP (1 atoms): 65 s on 16 vCPUs (AMD EPYC).", "RPBE single points on r²SCAN's structures, in VASP, 4 runs (132 atoms): 2,844 to 3,556 s each on 32 vCPUs (AMD EPYC)."]}